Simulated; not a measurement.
{"formula": "Ti6GeSb2", "space_group": "P-62m", "property": "electric field gradients and quadrupole couplings", "method": {"name": "r²SCAN", "program": "dft", "known_error": "In our tests on 74 crystals, 83 quadrupole couplings of various elements lay typically 10% from the measured ones, and within 25% four times in five, though small ones can be far off."}, "notes": ["The gradients are for atoms at rest. Vzz is the tensor's principal value of largest size. A coupling is the size of eQVzz/h, for the isotope's tabulated quadrupole moment Q (Stone, IAEA, INDC(NDS)-0833, 2021). A site's number counts its element's sites in the structure's order.", "Spin–orbit coupling is left out, which can move the gradients at and beside Sb. In our tests it moved some heavy elements' by next to nothing, and Bi's in Bi₂Se₃ by over half."], "caution": "Some of these results are doubtful; see the notes after them.", "values": {"sites": {"Ti1": {"Vzz_1e21_V_per_m2": -3.09, "asymmetry": 0.92, "isotope": "49Ti", "quadrupole_coupling_size_MHz": 18.5, "highest_NQR_line_MHz": 3.6}, "Ti2": {"Vzz_1e21_V_per_m2": 1.17, "asymmetry": 0.0, "isotope": "49Ti", "quadrupole_coupling_size_MHz": 6.97, "highest_NQR_line_MHz": 1.49}, "Ge": {"Vzz_1e21_V_per_m2": -6.4, "asymmetry": 0.0, "isotope": "73Ge", "quadrupole_coupling_size_MHz": 30.3, "highest_NQR_line_MHz": 5.05}, "Sb": {"Vzz_1e21_V_per_m2": 4.7, "asymmetry": 0.0, "Vzz_axis": "along c", "isotope": "121Sb", "quadrupole_coupling_size_MHz": 61.8, "highest_NQR_line_MHz": 18.5}}}, "structure": {"cell": {"a": 7.076, "c": 3.731}, "sites": [["Ti", "3f", 0.3925, 0, 0], ["Ti", "3g", 0.7592, 0, 0.5], ["Ge", "1a", 0, 0, 0], ["Sb", "2d", "1/3", "2/3", 0.5]], "relaxed_in": "r²SCAN", "starting_structure": "a calculated one from the Open Quantum Materials Database"}, "ground_state": {"method": "r²SCAN", "program": "dft", "energy_above_hull_meV_per_atom": 0, "magnetic_order": "none"}, "notes_on_the_results": {"notes": ["By Löwdin's projections, Sb's p orbital along the axis of Vzz holds 1.29 electrons, and the two across it 1.32 each on average. These counts move charge from anions to cations, so they compare only between sites with like neighbours, and to about 0.03 electron. In our tests an imbalance of under 0.2 electron followed the gradient poorly.", "At Ti1, Ti2 and Ge, a coarser mesh of k-points may change the gradient by up to a quarter, or by 0.04 × 10²¹ V/m² where it is small.", "Where the asymmetry is near 1, Vzz's sign and axis say little."]}, "run_times": {"this_property": ["r²SCAN single point with electric field gradients (9 atoms, 3,168 k-points): 18 s on 16 vCPUs (AMD EPYC).", "r²SCAN single point with electric field gradients (9 atoms, 1,377 k-points): 35 s on 4 vCPUs (AMD EPYC).", "r²SCAN single point (9 atoms, 637 k-points): 27 s on 4 vCPUs (AMD EPYC).", "Together these used 8.9 vCPU-minutes."]}}